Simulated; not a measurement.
{"reaction": "[Zn(H₂O)₆]²⁺ + CH₃O₃S⁻ ⇌ [Zn(CH₃O₃S)(H₂O)₅]⁺ + H₂O", "what": "Binding of CH₃O₃S⁻, to give Zn(II) with 1 × methanesulfonate, at a net charge of +1", "ligand": {"name": "methanesulfonate", "as_a_neutral_molecule": "CH₄O₃S", "SMILES_without_its_movable_protons,_and_with_its_donors_numbered": "[O-:1]S(C)(=[O:2])=[O:3]"}, "about": "An equilibrium in water at 25 °C and infinite dilution, of the sort that decides what wet etches, cleans and polishes dissolve and keep in solution. A complex here has one central atom, and is given in its lowest form found, with whatever number of bound waters that has. Ions and ligands are crossed to fill series, so many of these species would really precipitate, polymerise or react further, or form too slowly to be seen, and none of that is considered.", "series": ["Binding of CH₃O₃S⁻, to give M(II) with 1 × methanesulfonate, at a net charge of +1", "Binding of L, with a charge of −1, to give Zn(II) with 1 × L, at a net charge of +1", "Binding of CH₃O₃S⁻, to give Zn(II) with n × methanesulfonate, at a net charge of +2 − n"], "method": {"solvent": "There are two models of the water, both inside a continuum. The fuller one gives each solute 12 explicit outer waters, beyond any that are bound to its centre. The other has no outer waters. The continuum has no hydrogen bonds, and hydrates small or highly charged ions too weakly, so without outer waters a reaction that neutralises charge is often too favourable by many powers of ten.", "structures": "The learned potential OrbMol-v2, with a cheap continuum and corrections from DFT, searched the number of bound waters, the donors, the protons' places, the shape and the conformation. The lowest forms were then relaxed in B3LYP-D4 by PySCF, in C-PCM water with SMD's radii, with def2-SVP on H to F, def2-TZVP on heavier atoms (less the main groups' f functions), and diffuse functions on N, chalcogens and halogens. They were ranked by their free energy in ωB97M-V, the main method, less 8 kJ/mol for each bound water, which is our estimate of its gain from outer waters. The lowest was given outer waters, as were any close second and any likely form with one or two more bound waters, which may last only among outer ones. The lowest of those was then taken, by that method and the potential's vibrations, or by DFT's own where those were in doubt. It's used in every method. The model with no outer waters uses the form from which that cluster was begun, which needn't be its own lowest. Except under its clusters, a species is described below as it is with no outer waters.", "outer_waters": "The learned potential searched about 250 arrangements of the outer waters on that form, and B3LYP-D4 relaxed the whole of the likeliest cluster in which the solute keeps its protons and ligands. Its vibrations are from one-sided differences of DFT's forces, less the potential's estimate of their anharmonic error. A solute X has the chemical potential of X(H₂O)₁₂, less that of (H₂O)₁₂ at a twelfth of the liquid's concentration. One minimum so stands for the liquid's many arrangements. Bound waters may come off as it relaxes, which leaves more than 12 outer ones, and those further ones are subtracted at water's own chemical potential. The solute's conformation isn't searched again among the waters, so it may keep an inner hydrogen bond that they would really open. A free ligand, or an ion with only water's ligands, usually has the mean of two or three independent searches. Any CCSD(T) value with outer waters is ωB97M-V's, plus what CCSD(T) changes in the reaction without them, in which each proton is for this counted as H₃O⁺ less H₂O. There is none if a species has another form among the waters.", "free_energies": "All methods share the terms for nuclear motion: a rigid rotor with B3LYP-D4's unscaled harmonic vibrations, from differences of its forces, with Grimme's free-rotor entropy for modes under about 100 cm⁻¹. Small imaginary wavenumbers, which waters' nearly free turns often give, count as real. The terms include the spin's multiplicity and the symmetry number, which for a complex and its clusters is that of its donors on the nearest ideal polyhedron, halved if it's chiral and its ligand isn't. A linear complex has the whole molecule's, if that is larger. Other forms, conformers and orbital degeneracy aren't counted. Solutes are at 1 mol/L, and water is the pure liquid.", "energies": "Final energies are single points by PySCF, in the def2-TZVPD basis with density fitting, in SMD's continuum of water at 25 °C, with SMD18's radii for Br and I and at least 2 Å for each metal. Elements past Kr have def2's scalar-relativistic core potentials, and there is no other relativity, no spin–orbit coupling and no counterpoise correction. The second continuum is C-PCM, with 1.2 times the van der Waals radii (1.32 Å for H, and at least 2.4 Å for metals) and no surface tensions. The values in a vacuum are on the same structures. There most ions with two or more negative charges don't bind their last electrons, which only the basis holds in. CCSD(T) is a composite estimate of its basis limit in a vacuum, with ωB97M-V's solvation energy added: Hartree–Fock in quadruple zeta, MP2's correlation extrapolated from triple and quadruple zeta (both by PySCF), and Psi4's DLPNO-CCSD(T) less its local MP2 in triple zeta, with its normal cut-offs, but for a tight one on pairs and looser ones on triples. The bases are jun-cc-pV(n+d)Z for H, B to F and Al to Cl, cc-pwCVnZ for the d block, and aug-cc-pwCVnZ less its highest diffuse shell for the heavier p block, with core potentials from Cu on. The d block's outer cores and the heavier p block's d shells are correlated, and other cores are frozen. On 14 small reactions of ours, the local approximation was 0.014 eV (0.6% of their mean size) from canonical CCSD(T) on average, and at most 0.04 eV (3%), and bound every complex a little too weakly.", "water": "With outer waters, a water molecule's chemical potential is the step from (H₂O)₁₂ to (H₂O)₁₃, by the means of about 16 searches of each. Without them, it's that of one molecule in the continuum, at 55.34 mol/L.", "properties": "Charges, spins and Wiberg's bond orders are of ωB97M-V's orbitals in SMD, in intrinsic atomic orbitals that are built on the free atoms' Hartree–Fock orbitals. The frontier levels are that calculation's too, where the lowest empty one is often a diffuse state, and the dipole is about the centre of mass.", "tests": "Of 464 species that were searched again with twice the starts, 13 came out over 14 kJ/mol lower with outer waters, which is 2.5 powers of ten in a constant, and 13 as much higher. The largest fall was 25 kJ/mol. Of 925 searches of outer waters on ions that had several, 1 ended over 25 kJ/mol above their middle one, or the lower of two. Such a stray is left out, but wouldn't be noticed in a complex with a ligand, which nearly always has only one. In 189 reactions with no outer waters, ωB97M-V/def2-QZVPPD was 2.9 kJ/mol from the main method on average (4.2% of their free energies' mean size). In 189 reactions with no outer waters, ωB97M-V by Psi4 was 0.9 kJ/mol from the main method on average (1.3% of their free energies' mean size).", "runs": "The runs below include those on rival forms, whose warnings needn't apply to the forms that are used."}, "results": [{"model": "with 12 outer waters", "equation": "[Zn(H₂O)₆]²⁺ + CH₃O₃S⁻ ⇌ [Zn(CH₃O₃S)(H₂O)₅]⁺ + H₂O", "known_error": "Against 553 binding constants that were measured, or follow from measured constants, ωB97M-V's values with 12 outer waters were 2.5 powers of ten off on average (50% of their mean size), with a mean error of +1.8. The other methods' average misses were: PBE0-D3(BJ) 3.3, r²SCAN-D4 2.9, CCSD(T) 2.5 (on 131). Between like-charged cases that differ only in the ion or the ligand, the 2741 changes were off by 67% of their measured mean size, and 92% of the 1754 of a power of ten or more had the right sign. Within one oxidation state, the 2708 changes were off by 67% of their measured mean size, and 92% of the 1736 of a power of ten or more had the right sign. The check of ωB97M-V, whose marks were 2 powers of ten, 50% and 85%, was missed. For the 270 with a ligand that we class, like this one, as binding by one donor, the mean error was +0.3, with a standard deviation of 1.9. For the 137 with this case's charges, the mean error was +1.3, with a standard deviation of 2.0. For the 45 with this ion, the mean error was +2.7, with a standard deviation of 2.1. Too few have this ligand to give an error for those.", "scatter": "Independent searches of one solute's outer waters scatter by about 6 kJ/mol, which here is a standard deviation of about 1.3 in the value.", "log₁₀ K of binding": {"ωB97M-V": 1.2, "PBE0-D3(BJ)": 1.1, "r²SCAN-D4": 1.3, "CCSD(T)": 1.3}, "agreement": "The 4 methods agree in sign, and span 0.2, or 17% of ωB97M-V's value. They share the structures and the model of the water, whose errors aren't in that spread."}, {"model": "with no outer waters", "equation": "[Zn(H₂O)₆]²⁺ + CH₃O₃S⁻ ⇌ [Zn(CH₃O₃S)(H₂O)₅]⁺ + H₂O", "known_error": "Against 553 binding constants that were measured, or follow from measured constants, ωB97M-V's values with no outer waters were 9.3 powers of ten off on average (185% of their mean size), with a mean error of +9.3. The other methods' average misses were: PBE0-D3(BJ) 10.0, r²SCAN-D4 10.1, LC-ωPBE-D3(BJ) 10.4, CCSD(T) 9.1 (on 188). Between like-charged cases that differ only in the ion or the ligand, the 2741 changes were off by 121% of their measured mean size, and 93% of the 1754 of a power of ten or more had the right sign. Within one oxidation state, the 2708 changes were off by 120% of their measured mean size, and 93% of the 1736 of a power of ten or more had the right sign. The check of ωB97M-V, whose marks were 2 powers of ten, 50% and 85%, was missed. For the 270 with a ligand that we class, like this one, as binding by one donor, the mean error was +6.9, with a standard deviation of 5.1. For the 137 with this case's charges, the mean error was +7.7, with a standard deviation of 4.2. For the 45 with this ion, the mean error was +8.0, with a standard deviation of 5.3. Too few have this ligand to give an error for those.", "log₁₀ K of binding": {"ωB97M-V": 1.5, "PBE0-D3(BJ)": 1.8, "r²SCAN-D4": 1.9, "LC-ωPBE-D3(BJ)": 1.4, "CCSD(T)": 1.5}, "agreement": "The 5 methods agree in sign, and span 0.5, or 33% of ωB97M-V's value. They share the structures and the model of the water, whose errors aren't in that spread.", "in_another_continuum": {"ωB97M-V in C-PCM": 4.9}}], "free_energy's_parts_kJ_per_mol": {"ωB97M-V energy in a vacuum": -830.4, "ωB97M-V SMD solvation": 796.1, "B3LYP-D4 nuclear motion, with spin and symmetry": 25.8, "total with no outer waters": -8.6, "ωB97M-V change to the model with outer waters": 1.5, "total with 12 outer waters": -7.1}, "species": [{"species": "[Zn(H₂O)₆]²⁺", "spin": "singlet", "coordination_number": 6, "shape": "octahedral", "bonds_to_the_centre": [{"donor": "H₂O", "B3LYP-D4_lengths_Å": [2.12, 2.12, 2.121, 2.125, 2.128, 2.128], "ωB97M-V_bond_orders": [0.11, 0.11, 0.11, 0.11, 0.11, 0.11]}], "ωB97M-V_charges_e": {"Zn": 1.58, "H₂O, on average": 0.07}, "most_positive_proton": {"on": "O", "ωB97M-V_charge_e": 0.436, "B3LYP-D4_bond_length_Å": 0.971}, "ωB97M-V_levels_eV": {"highest filled": -12.048, "lowest empty": 0.319}, "ωB97M-V_dipole_D": 6.14, "ωB97M-V_SMD_solvation_energy_kJ_per_mol": -912.2, "CCSD_T1_diagnostic": 0.0096, "B3LYP-D4_zero_point_energy_kJ_per_mol": 382.4, "B3LYP-D4_symmetric_stretch_of_the_bonds_to_the_centre_cm⁻¹": 347, "symmetry_number": 24, "searched": {"relaxations by the learned potential": 264, "constitutions ranked by DFT": 9, "forms that DFT began to relax": 6}, "other_forms": [{"form": "[Zn(H₂O)₅]²⁺", "spin": "singlet", "shape": "trigonal bipyramidal", "donors": {"H₂O": 5}, "free_energy_above_it_with_no_outer_waters_kJ_per_mol": {"ωB97M-V": 15.4, "PBE0-D3(BJ)": 12.4, "r²SCAN-D4": 18.5, "LC-ωPBE-D3(BJ)": 10.0}}], "its_clusters_with_outer_waters": [{"hydrogen_bonds_given_to_the_outer_waters": 12, "hydrogen_bonds_taken_from_them": 5, "ωB97M-V_charge_on_them_e": 0.56, "B3LYP-D4_bonds_to_the_centre_Å": {"H₂O": [2.102, 2.126, 2.15, 2.161, 2.169, 2.171]}, "ωB97M-V_chemical_potential_less_that_with_no_outer_waters_kJ_per_mol": -14.2}, {"hydrogen_bonds_given_to_the_outer_waters": 12, "hydrogen_bonds_taken_from_them": 5, "ωB97M-V_charge_on_them_e": 0.54, "B3LYP-D4_bonds_to_the_centre_Å": {"H₂O": [2.125, 2.137, 2.139, 2.141, 2.162, 2.184]}, "ωB97M-V_chemical_potential_less_that_with_no_outer_waters_kJ_per_mol": -15.3}, {"hydrogen_bonds_given_to_the_outer_waters": 11, "hydrogen_bonds_taken_from_them": 4, "ωB97M-V_charge_on_them_e": 0.56, "B3LYP-D4_bonds_to_the_centre_Å": {"H₂O": [2.119, 2.123, 2.126, 2.138, 2.162, 2.198]}, "ωB97M-V_chemical_potential_less_that_with_no_outer_waters_kJ_per_mol": -17.9}]}, {"species": "CH₃O₃S⁻", "spin": "singlet", "ωB97M-V_most_negative_donor's_charge_e": -1.08, "ωB97M-V_levels_eV": {"highest filled": -9.793, "lowest empty": 1.113}, "ωB97M-V_dipole_D": 5.96, "ωB97M-V_SMD_solvation_energy_kJ_per_mol": -288.1, "CCSD_T1_diagnostic": 0.0158, "B3LYP-D4_zero_point_energy_kJ_per_mol": 131.2, "symmetry_number": 3, "searched": {"relaxations by the learned potential": 132, "constitutions ranked by DFT": 1, "forms that DFT began to relax": 1}, "its_clusters_with_outer_waters": [{"hydrogen_bonds_given_to_the_outer_waters": 0, "hydrogen_bonds_taken_from_them": 5, "ωB97M-V_charge_on_them_e": -0.29, "ωB97M-V_chemical_potential_less_that_with_no_outer_waters_kJ_per_mol": 7.9}, {"hydrogen_bonds_given_to_the_outer_waters": 0, "hydrogen_bonds_taken_from_them": 7, "ωB97M-V_charge_on_them_e": -0.35, "ωB97M-V_chemical_potential_less_that_with_no_outer_waters_kJ_per_mol": 8.9}, {"hydrogen_bonds_given_to_the_outer_waters": 0, "hydrogen_bonds_taken_from_them": 5, "ωB97M-V_charge_on_them_e": -0.28, "ωB97M-V_chemical_potential_less_that_with_no_outer_waters_kJ_per_mol": 6.8}]}, {"species": "[Zn(CH₃O₃S)(H₂O)₅]⁺", "spin": "singlet", "coordination_number": 6, "shape": "octahedral", "opposite_each_other": ["H₂O and H₂O", "H₂O and H₂O", "H₂O and sulfuryl O of CH₃O₃S"], "bonds_to_the_centre": [{"donor": "sulfuryl O of CH₃O₃S", "B3LYP-D4_lengths_Å": [2.12], "ωB97M-V_bond_orders": [0.12]}, {"donor": "H₂O", "B3LYP-D4_lengths_Å": [2.12, 2.127, 2.13, 2.134, 2.139], "ωB97M-V_bond_orders": [0.11, 0.11, 0.11, 0.11, 0.11]}], "ωB97M-V_charges_e": {"Zn": 1.57, "CH₃O₃S": -0.81, "H₂O, on average": 0.05}, "most_positive_proton": {"on": "O", "ωB97M-V_charge_e": 0.436, "B3LYP-D4_bond_length_Å": 0.971}, "ωB97M-V_levels_eV": {"highest filled": -10.612, "lowest empty": 0.39}, "ωB97M-V_dipole_D": 14.86, "ωB97M-V_SMD_solvation_energy_kJ_per_mol": -373.4, "CCSD_T1_diagnostic": 0.0121, "B3LYP-D4_zero_point_energy_kJ_per_mol": 459.1, "symmetry_number": 4, "searched": {"relaxations by the learned potential": 176, "constitutions ranked by DFT": 12, "forms that DFT began to relax": 9}, "other_forms": [{"form": "[Zn(CH₃O₃S)(H₂O)₄]⁺", "spin": "singlet", "shape": "trigonal bipyramidal", "donors": {"sulfuryl O of CH₃O₃S": 1, "H₂O": 4}, "free_energy_above_it_with_no_outer_waters_kJ_per_mol": {"ωB97M-V": 9.9, "PBE0-D3(BJ)": 6.7, "r²SCAN-D4": 12.4, "LC-ωPBE-D3(BJ)": 4.3}}], "B3LYP-D4_harmonic_wavenumbers_cm⁻¹": "87i 41 61 72 85 91 110 116 122 126 129 136 140 147 167 197 221 229 275 290 291 315 316 335 346 387 417 426 434 498 507 525 543 553 561 567 574 739 752 804 971 973 1020 1101 1157 1338 1399 1404 1576 1577 1580 1583 1598 3058 3177 3182 3500 3526 3745 3748 3749 3794 3797 3821 3822 3823", "B3LYP-D4_atoms_Å": "Zn 0.000 0.000 0.000; O -0.048 -3.589 0.380; S 0.034 -2.770 1.595; C -0.868 -3.592 2.871; O -0.645 -1.457 1.398; O 1.412 -2.580 2.065; H -1.904 -3.722 2.533; H -0.391 -4.565 3.045; H -0.826 -2.972 3.776; O 2.024 -0.262 0.641; O -1.977 0.291 -0.730; O -0.401 1.486 1.472; O 0.302 -1.518 -1.469; O 0.668 1.481 -1.362; H -0.314 1.163 2.384; H 1.524 1.884 -1.142; H 0.121 -2.400 -1.076; H -2.431 -0.528 -0.985; H 2.360 0.490 1.154; H -2.564 0.720 -0.085; H 0.056 2.225 -1.487; H -0.273 -1.445 -2.248; H 0.169 2.271 1.421; H 2.059 -1.036 1.249", "its_clusters_with_outer_waters": [{"hydrogen_bonds_given_to_the_outer_waters": 8, "hydrogen_bonds_taken_from_them": 6, "ωB97M-V_charge_on_them_e": 0.28, "B3LYP-D4_bonds_to_the_centre_Å": {"sulfuryl O of CH₃O₃S": [2.167], "H₂O": [2.088, 2.109, 2.129, 2.151, 2.18]}, "ωB97M-V_chemical_potential_less_that_with_no_outer_waters_kJ_per_mol": -15.5}], "the_first_cluster's_B3LYP-D4_atoms_Å": "Zn 0.000 0.000 0.000; O 0.961 -3.377 0.700; S 0.062 -2.827 1.727; C -1.150 -4.061 2.086; O -0.684 -1.656 1.219; O 0.752 -2.517 2.989; H -1.684 -4.300 1.157; H -0.629 -4.947 2.473; H -1.838 -3.657 2.839; O 1.996 0.099 0.732; O -1.954 -0.083 -0.894; O -0.725 1.215 1.536; O 0.701 -1.414 -1.399; O 0.469 1.724 -1.250; H -0.473 0.862 2.429; H 1.425 1.689 -1.491; H 0.689 -2.298 -0.984; H -1.952 0.384 -1.765; H 2.144 0.440 1.648; H -2.615 0.375 -0.351; H 0.409 2.509 -0.651; H 0.220 -1.467 -2.281; H -0.348 2.122 1.458; H 2.548 -0.721 0.657; O 0.045 0.096 3.885; H 0.204 -0.852 3.695; H -0.508 0.135 4.702; O 3.206 1.449 -1.336; H 3.771 2.218 -1.169; H 2.964 1.088 -0.452; O 2.195 -1.201 -4.922; H 2.400 -0.374 -5.385; H 2.692 -1.149 -4.070; O 3.485 -1.729 3.245; H 3.779 -1.827 2.320; H 2.563 -2.061 3.216; O -0.350 -1.334 -3.815; H 0.503 -1.245 -4.302; H -0.730 -0.430 -3.783; O 3.288 -1.167 -2.352; H 3.499 -0.237 -2.130; H 2.367 -1.264 -2.014; O 2.950 3.236 1.875; H 3.248 3.937 2.474; H 2.885 2.426 2.434; O 2.578 0.899 3.294; H 3.049 0.036 3.382; H 1.677 0.723 3.657; O 0.488 3.534 0.792; H 1.396 3.521 1.197; H 0.158 4.441 0.879; O 3.489 -2.166 0.385; H 3.653 -1.990 -0.564; H 2.701 -2.748 0.410; O -1.344 1.199 -3.216; H -0.647 1.611 -2.654; H -1.806 1.921 -3.668; O -1.511 0.208 6.148; H -1.138 0.771 6.846; H -2.387 0.588 5.973"}], "run_times": ["a search by a learned potential (OrbMol-v2, with a cheap continuum), with single points by B3LYP-D4 in C-PCM water in PySCF, 3 runs (3 to 22 atoms): 18 to 226 s each on 8 vCPUs (AMD EPYC, Intel Xeon).", "relaxation of the likeliest forms by B3LYP-D4 in C-PCM water, in PySCF, 3 runs (19 to 24 atoms): 126 to 804 s each on 8 vCPUs (AMD EPYC).", "a search by a learned potential (OrbMol-v2, with a cheap continuum), with single points and forces by B3LYP-D4 in C-PCM water in PySCF, 2 runs (19 to 27 atoms): 164 to 530 s each on 8 vCPUs (AMD EPYC, Intel Xeon).", "relaxation of the likeliest forms by B3LYP-D4 in C-PCM water, in PySCF, 2 runs (3 to 8 atoms): 17 to 27 s each on 4 vCPUs (AMD EPYC, Intel Xeon).", "vibrations by B3LYP-D4 in C-PCM water, in PySCF, 2 runs (3 to 8 atoms): 5 to 76 s each on 4 vCPUs (AMD EPYC, Intel Xeon).", "def2-TZVPD single points in PySCF, in four functionals in SMD water, and in ωB97M-V also in C-PCM and a vacuum, 9 runs (3 to 24 atoms): 11 to 819 s each on 4 vCPUs (AMD EPYC, Intel Xeon).", "vibrations by B3LYP-D4 in C-PCM water, in PySCF, 4 runs (16 to 24 atoms): 155 to 709 s each on 16 vCPUs (AMD EPYC, Intel Xeon).", "a search of outer waters by a learned potential (OrbMol-v2, with a cheap continuum), 7 runs (44 to 60 atoms): 752 to 1,347 s each on 32 vCPUs (AMD EPYC).", "relaxation with outer waters by B3LYP-D4 in C-PCM water, in PySCF, 7 runs (44 to 60 atoms): 494 to 876 s each on 16 vCPUs (AMD EPYC, Intel Xeon).", "vibrations with outer waters by B3LYP-D4 in C-PCM water, in PySCF, 12 runs (44 to 60 atoms): 1,268 to 2,617 s each on 32 vCPUs (AMD EPYC, Intel Xeon).", "def2-TZVPD single points in PySCF, in three functionals in SMD water, 6 runs (44 to 55 atoms): 560 to 1,275 s each on 16 vCPUs (AMD EPYC, Intel Xeon).", "def2-TZVPD single points in PySCF, in three functionals in SMD water (60 atoms): 861 s on 32 vCPUs (AMD EPYC)."]}